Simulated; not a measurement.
{"formula": "IrPt2Sn4", "space_group": "R-3m", "property": "Mössbauer parameters", "of": {"nucleus": "193Ir"}, "method": {"name": "r²SCAN", "program": "dft", "known_error": "These runs use's own PAW data, which differ from the ground state's."}, "notes": ["Spin–orbit coupling is left out, which can move the gradients at and beside Ir, Pt and Sn. In our tests it moved some heavy elements' by next to nothing, and Bi's in Bi₂Se₃ by over half."], "structure": {"cell": {"a": 4.244, "c": 28.295}, "sites": [["Ir", "3a", 0, 0, 0], ["Pt", "6c", 0, 0, 0.0974], ["Sn", "6c", 0, 0, 0.1998], ["Sn", "6c", 0, 0, 0.3764]], "relaxed_in": "r²SCAN", "starting_structure": "a calculated one from the Alexandria database"}, "values": {"sites": {"Ir": {"isomer_shift_mm_per_s": -0.38, "quadrupole_splitting_mm_per_s": -3.22, "Vzz_1e21_V_per_m2": -20.9, "asymmetry": 0, "Vzz_axis": "along c (towards a neighbouring Pt)"}}}, "ground_state": {"method": "r²SCAN", "program": "dft", "energy_above_hull_meV_per_atom": 50, "magnetic_order": "none"}, "notes_on_the_results": {"notes": ["The parameters are for atoms at rest. Velocities are for the γ ray of 73 keV. The splitting has the sign of eQVzz, for the ground level's tabulated quadrupole moment Q of +751 mb (Stone, IAEA, INDC(NDS)-0833, 2021).", "By Löwdin's projections in the DFT code, Ir's d orbitals hold 8.24 electrons, and dxy + dx²−y² − (dxz + dyz)/2 − dz² is +0.07, with z along the axis of Vzz. These counts move charge from anions to cations, so they compare only between sites with like neighbours, and to about 0.03 electron. A positive imbalance makes Vzz more positive, but uneven p orbitals, which aren't counted, often outweigh it.", "The isomer shift is against Ir metal, from the density at the nucleus by a straight line that is fitted to the measured shifts of 7 sites. So few sites make the known error itself unsure, and five of them are complex ions, which we calculated in salts of our own choice."]}, "run_times": {"this_property": ["r²SCAN single point with electric field gradients (7 atoms, 3,267 k-points): 3.3 min on 4 vCPUs (Intel Xeon).", "r²SCAN single point with electric field gradients on a coarser k-mesh as a check (7 atoms, 1,350 k-points): 51 s on 4 vCPUs (Intel Xeon).", "r²SCAN single point (7 atoms, 722 k-points): 21 s on 4 vCPUs (Intel Xeon).", "Together these used 18 vCPU-minutes."]}}